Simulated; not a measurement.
{"formula": "BaCaSnSb2", "space_group": "Cmc2_1", "property": "dielectric response", "method": {"name": "r²SCAN perturbation theory for the field, and r²SCAN+rVV10 finite displacements for the vibrations, at 0 K", "program": "dft", "known_error": "In our tests against measurements, in r²SCAN, electronic permittivities were typically 5% off (81 crystals)."}, "notes": ["The remaining notes are on the crystal's structure and ground state.", "The ground state's two gaps alone don't show whether spin–orbit coupling has inverted the bands.", "With spin–orbit coupling a gap in r²SCAN+rVV10 is usually too narrow, unless the bands are inverted, so it needn't be nearer the real one than the gap without."], "caution": "Some of these results are doubtful; see the notes after them.", "structure": {"cell": {"a": 4.923, "b": 20.054, "c": 7.078}, "sites": [["Ba", "4a", 0, 0.2084, 0], ["Ca", "4a", 0, 0.4261, 0.107], ["Sn", "4a", 0, 0.0443, 0.2737], ["Sb", "4a", 0, 0.1671, 0.5112], ["Sb", "4a", 0, 0.4176, 0.5556]], "relaxed_in": "r²SCAN+rVV10", "starting_structure": "a calculated one from the Open Quantum Materials Database"}, "values": {"static_permittivity": null, "electronic_permittivity": null, "ionic_permittivity": null, "refractive_index": null, "principal_refractive_indices": null, "birefringence": null, "reflectance_below_the_gap": null, "electronic_polarisability_Å3_per_formula_unit": null, "static_permittivity_tensor": null, "electronic_permittivity_tensor": null, "born_charges_e": null, "infrared_active_frequencies_cm-1": null, "permittivity_that_each_adds": null, "other_optical_frequencies_cm-1": null, "highest_polar_longitudinal_frequency_cm-1": null}, "ground_state": {"method": "r²SCAN+rVV10", "program": "dft", "energy_above_hull_meV_per_atom": 62, "magnetic_order": "none"}, "notes_on_the_results": {"notes": ["The numbers that follow are only as calculated, and are too unsure to count as results. In r²SCAN+rVV10 the least direct gap is only 0.27 eV, under our limit of 0.3 eV, below which the response to a field may not be converged.", "Electronic permittivity ε∞, with the ions held: 31.38 along a, 12.96 along b and 16.00 along c, with a mean of 20.12. Well below the gap and above the vibrations, the mean gives a refractive index of 4.485, and the birefringence is 2.002. The least direct gap is only 0.27 eV in r²SCAN+rVV10, whose gaps are usually too narrow, so the electronic permittivity and the figures that grow with it may be too large. In our tests r²SCAN's ε∞ was 7% above measurement in GaAs, but 29% in Cu₂O, whose band edge has d states.", "Born charges in e, as means over directions: Ba +2.96 (principal values +2.29, +2.66 and +3.92), Ca +2.55 (principal values +1.31, +3.06 and +3.27), Sn +1.91 (principal values +0.29, +0.74 and +4.71), Sb1 −3.55 (principal values −4.33, −3.24 and −3.07), Sb2 −3.87 (principal values −7.41, −2.30 and −1.91). For a shift and a field along c they are +2.35, +2.89, +0.51, −3.47 and −2.28.", "Static permittivity, with the ions free and the cell held: 60.4 along a, 19.5 along b and 25.1 along c, with a mean of 35.0. Of the 14.9 that the ions add to the mean permittivity, 5.88 comes from the vibration at 111 cm⁻¹ (kinetic energy 50% Sb and 40% Sn) and 2.65 from that at 65 cm⁻¹ (68% Sb, 14% Sn and 11% Ba). The lowest vibration that adds 0.1 or more is at 38 cm⁻¹ (52% Sb, 28% Sn and 11% Ca), and adds 0.17. The polar vibrations' mean frequency, weighted by what each adds and taken over inverse squares, is 89 cm⁻¹.", "Optical vibrations at Γ, without the longitudinal shift, run from 38 to 187 cm⁻¹, and number 27. The lowest optical vibration's kinetic energy is 52% Sb, 28% Sn and 11% Ca, and the highest one's 77% Ca and 19% Sb. With the field that a long polar wave brings, the highest frequency in any direction is 193 cm⁻¹.", "Spin–orbit coupling more than halves the gap in r²SCAN+rVV10, so these values, which leave it out, may be far off.", "The remaining notes are on the crystal's structure and ground state.", "In r²SCAN+rVV10, a gap as narrow as this crystal's is often half the real one, or less."]}, "run_times": {"this_property": ["r²SCAN+rVV10 finite-difference Γ-point phonons with their ground state (10 atoms, 144 k-points): 3.5 min on 16 vCPUs (Intel Xeon).", "r²SCAN DFPT permittivity and Born charges with their ground state (10 atoms, 144 k-points, 972-point k-mesh for the density and further k-points of its own for the field's response): 7.3 min on 16 vCPUs (Intel Xeon).", "Together these used 2.9 vCPU-hours."]}}